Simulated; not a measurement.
{"formula": "Ge4SeS3", "space_group": "P-1", "property": "point defect", "of": {"defect": "N on Se's site"}, "method": {"name": "HSE06 supercell at one k-point, with the atoms relaxed from where r²SCAN+rVV10 left them after a search in PBEsol, and corrected for its size, with r²SCAN+rVV10's changes of energy in a larger supercell of 144 atoms", "program": "VASP 6.6.1, with our DFT code for the band gap and the permittivities, and pydefect 0.10.1 for the correction", "known_error": "Only two deep acceptors' levels were checked, which were 0.06 and 0.13 eV deeper than measured; it binds localised holes less deeply than our study in r²SCAN, by up to 2 eV in the widest gaps; those tests had no larger supercell and no relaxation in the hybrid."}, "notes": ["Charges from +1 to −1 were calculated, in a supercell of 64 atoms whose images lie 11.5 Å apart. There, at one mean-value k-point, away from Γ, VASP relaxed 16 defect structures with PBEsol, and then, with r²SCAN+rVV10, the best at each charge that the defect held. A relaxation stops, often at its first step in the second functional, once it is predicted to gain under 4 meV more in the first or 8 meV in the second, and that gain is counted. One that runs out of steps may have up to 50 meV left. The size correction (after Kumagai and Oba) uses a static permittivity of 17 to 21 by axis.", "Only the nearest neighbours are listed, so longer bonds may be left out.", "The remaining notes are on the crystal's structure and ground state.", "The gap in r²SCAN+rVV10 is typically 20 to 30% too narrow, by our tests."], "caution": "Some of these results are doubtful; see the notes after them.", "structure": {"cell": {"a": 5.772, "b": 5.772, "c": 11.264, "alpha": 101.97, "beta": 101.65, "gamma": 101.43}, "sites": [["Ge", "2i", 0.114, 0.2517, 0.117], ["Ge", "2i", 0.2436, 0.624, 0.6295], ["Ge", "2i", 0.2426, 0.8628, 0.3712], ["Ge", "2i", 0.3783, 0.2492, 0.8776], ["Se", "2i", 0.2989, 0.2984, 0.3498], ["S", "2i", 0.194, 0.2135, 0.6569], ["S", "2i", 0.2077, 0.6945, 0.1495], ["S", "2i", 0.2967, 0.8087, 0.8512]], "relaxed_in": "r²SCAN+rVV10", "starting_structure": "an ordered model of a disordered alloy, made by putting other elements into a structure from the Materials Project or the Crystallography Open Database and relaxing it with the learned potential PET-OMat"}, "values": {"host_band_gap_eV": 1.64, "stable_charges": [0, -1], "further_charges_may_be_stable": true, "transition_levels": [{"charges": "0/-1", "above_valence_band_eV": 0.21, "below_conduction_band_eV": 1.43}], "capture_of_a_carrier": {"charge_before": 0, "captures": "electron", "zero_phonon_line_eV": 1.43, "relaxation_energy_eV": 0.32, "mean_phonon_energy_meV": 44, "huang_rhys_factor": 7.3, "classical_barrier_to_nonradiative_capture_eV": 0.96, "emission_peak_if_radiative_eV": 1.11, "emission_width_at_300_K_eV": 0.34}}, "ground_state": {"method": "r²SCAN+rVV10", "program": "our DFT code", "energy_above_hull_meV_per_atom": 27, "magnetic_order": "none"}, "notes_on_the_results": {"notes": ["VASP then relaxed the perfect cell and four of the defect's structures in HSE06, on the same lattice but without dispersion forces. The perfect cell's atoms moved by up to 0.01 Å, which gained 0.02 eV, and the defect's structures were given the same moves beforehand. The valence-band top is the perfect cell's highest level, moved by r²SCAN's step from its k-point to the true top. The gap of 1.64 eV is HSE06's by our DFT code on r²SCAN's structure, plus the 0.01 eV by which relaxing widened it at the cell's k-point.", "A carrier is widely spread in the hybrid. In so small a cell its exchange with itself and the size correction then make its level too deep, so that isn't settled.", "A charge of +1 isn't counted, since its last carriers are probably the band's own, which only so small a cell holds near the defect.", "With r²SCAN+rVV10, VASP also relaxed the states that are stable or nearly so in a larger supercell, of 144 atoms whose images lie 15.3 Å apart, and corrected them likewise. That changed their energies by −0.07 eV at +1, −0.09 eV at 0 and −0.03 eV at −1. HSE06 wasn't run in that cell, and its energies at those charges are given the same changes.", "As the Fermi level rises through the gap, the defect's charge seems to go from +1 to 0, then −1. (+1/0) isn't settled, and came out 0.02 eV above the valence-band top and 1.62 eV below the conduction-band bottom. (0/−1) lies 0.21 eV above the valence-band top and 1.43 eV below the conduction-band bottom.", "Counting from the valence-band top, the study from r²SCAN+rVV10's energies, in HSE06's gap of 1.63 eV on r²SCAN's structure, has (0/−1) at 0.19 eV. That study's energy at a charge of 0 isn't plain r²SCAN's, whose self-interaction tends to spread a carrier. The trapped hole's energy is taken from its orbital, as calculated in the same structure without that carrier.", "At a charge of −1, it has 3 Ge at 1.93 Å, where Se had 3 Ge at 2.54 Å, and lies 0.5 Å off the site. At a charge of 0, with one unpaired electron and 41% of the atoms' spin on one Ge and one N, it has 3 Ge at 1.87 to 1.97 Å, where Se had 3 Ge at 2.54 Å, and lies 0.6 Å off the site. At a charge of +1, it has 3 Ge at 1.91 to 1.94 Å, where Se had 3 Ge at 2.54 Å, and lies 0.7 Å off the site.", "The defect's own relaxation in HSE06 gained 0.01 eV at +1, 0.07 eV at 0 and 0.01 eV at −1. At a charge of +1 a carrier has a wide orbital, which in so small a cell gains up to 0.09 eV too much by exchange with itself, so it may be bound that much less.", "At a charge of 0 the defect can capture an electron from the conduction-band bottom, which frees 1.43 eV. The atoms then move, by 2.3 amu^½ Å in mass-weighted distance, and give 0.32 eV to phonons, so the emission peaks at 1.11 eV. Of that relaxation, 0.06 eV is the correction for the cell's size, mostly for the ions' polarisation beyond it. The motion and its forces are only those within the cell. By the forces that set off that motion, the phonons' mean energy is 44 meV, and so the Huang–Rhys factor is 7.3. That makes the band 0.28 eV wide at half its height in the cold, and 0.34 eV at 300 K. The two states' parabolas cross 0.96 eV up, which is the classical barrier to capture without light. Any error in HSE06's gap passes into these energies. Stiff modes rule the phonons' mean energy, so the Huang–Rhys factor is a lower bound. In our one test, HSE06 put the emission of C in GaN 0.6 eV too low.", "These further numbers aren't settled. Another state at a charge of 0 isn't counted, since a carrier has a wide orbital, which in so small a cell gains too much by exchange with itself. If it is counted, then by HSE06's own states, at +1, 0 and −1, (+1/0) lies 0.02 eV above the valence-band top, and (0/−1) lies 0.22 eV above the valence-band top. The energy of so spread a hole depends on the cell. At its one k-point, the perfect crystal's highest filled level lies 0.14 eV below the valence-band top, and the hole gains up to 0.09 eV by exchange with itself.", "No starting structure put a second hole into the first one's distortion, so a state with two may lie lower than any here, which would deepen its level or add one."]}, "run_times": {"this_property": ["Our DFT code, r²SCAN single point, 2 runs (16 atoms): 17 s (32 k-points) and 72 s (120 k-points) on 4 vCPUs (Intel Xeon).", "Our DFT code, r²SCAN single point with band energies (16 atoms, 32 k-points, bands at 139 k-points): 3 s on one H100 GPU.", "Our DFT code, r²SCAN single point with band energies, 3 runs (16 atoms): from 23 s (32 k-points, bands at 15 k-points) to 30 s (64 k-points, bands at 4 k-points) on 4 vCPUs (Intel Xeon), summing to 81 s.", "Our DFT code, HSE06 single point with band energies (16 atoms, 60 k-points, bands at 6 k-points): 4.5 min on 32 vCPUs (AMD EPYC).", "Our DFT code, r²SCAN DFPT Γ-point phonons, permittivity and Born charges with their ground state (16 atoms, 84 k-points, further k-points of its own for the field's response): 2.9 min on 16 vCPUs (AMD EPYC).", "pydefect, finite-size charge corrections, 26 runs: 2 to 5 s each on 4 vCPUs, summing to 59 s.", "Its runs, timed or not, include those on the perfect crystal, and the semilocal search for the defect's structures."]}}